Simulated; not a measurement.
{"formula": "V2SiO5", "space_group": "Fddd", "property": "effective masses", "method": {"name": "r²SCAN+U without spin–orbit coupling or phonons, as the bare bands' conductivity masses, averaged over each edge's carriers at 300 K", "program": "The DFT code and BoltzTraP2 26.3.1", "known_error": "We have no test on magnets or on bands as narrow as its electrons', whose masses depend strongly on the functional and the U, and whose real carriers often hop as small polarons."}, "notes": ["A carrier's mass is the harmonic mean over directions.", "The distance to the next band is the least at one k-point, among the states within 0.1 eV of the edge.", "The moments are held in their order, which a real crystal may have lost at 300 K. Another order, even of nearly the same energy, can halve or double a heavy mass.", "These masses can depend strongly on the U, and with the same U two codes differed by a quarter in one of our tests. Real carriers in such a crystal may hop as small polarons, which are left out.", "Coordinates of k are in the reciprocal axes of the conventional cell.", "The remaining notes are on the crystal's structure and ground state.", "In our tests on oxides, the gap in r²SCAN with a U missed measured ones by 0.5 eV on average, and was about as often too wide as too narrow.", "r²SCAN+U can choose the wrong magnetic order, or give one to a crystal that really has none.", "With a U, an order of the d orbitals can distort a crystal far more than it really does."], "caution": "Some of these results are doubtful; see the notes after them.", "values": {"electron_mass_mₑ": 16, "electron_masses_by_direction_mₑ": {"along a": 12, "along b": 20, "along c": 20}, "electron_density_of_states_mass_mₑ": 19, "effective_density_of_conduction_states_at_300_K_per_cm3": 2e+21, "conduction_bottom_at": "Γ", "distance_to_the_next_conduction_band_of_its_spin_eV": 0.0, "hole_mass_mₑ": 2.2, "hole_masses_by_direction_mₑ": {"along a": 1.9, "along b": 2.3, "along c": 2.4}, "hole_density_of_states_mass_mₑ": 2.1, "effective_density_of_valence_states_at_300_K_per_cm3": 7.5e+19, "valence_top_at": "zone-boundary point k = (0, 1, 0)", "distance_to_the_next_valence_band_of_its_spin_eV": 0.35}, "structure": {"origin_choice": 2, "cell": {"a": 7.503, "b": 7.689, "c": 12.448}, "sites": [["V", "16c", 0, 0, 0], ["Si", "8b", 0.125, 0.125, 0.625], ["O", "8a", 0.125, 0.125, 0.125], ["O", "32h", 0.003, 0.0004, 0.3042]], "relaxed_in": "r²SCAN+U (U = 1 eV on V)", "starting_structure": "a calculated one from the Alexandria database"}, "ground_state": {"method": "r²SCAN+U", "program": "dft", "energy_above_hull_meV_per_atom": 0, "magnetic_order": "antiferromagnetic"}, "notes_on_the_results": {"notes": ["The gap of these bands, 1.42 eV, is well under HSE06's, 3.00, but HSE06 can overstate the gaps of such compounds, so either may be the nearer.", "The remaining notes are on the crystal's structure and ground state.", "The crystal's relaxation began in space group I4_1/amd with 16 atoms in the primitive cell, and didn't keep that symmetry."]}, "run_times": {"this_property": ["r²SCAN+U single point with band energies, 5 runs (16 atoms, 200 k-points, spin-polarised): from 15 s (bands at 89 k-points) to 56 s (bands at 320 k-points) on 16 vCPUs, summing to 2.9 min.", "BoltzTraP2, band interpolation and Boltzmann transport (16 atoms, 12 bands, 552 irreducible k-points): 10 s on 4 vCPUs (Intel Xeon).", "Together these used 47 vCPU-minutes."]}}